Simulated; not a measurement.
{"formula": "PtCOI2", "space_group": "C2/c", "property": "electric field gradients and quadrupole couplings", "method": {"name": "r²SCAN+rVV10", "program": "dft", "known_error": "In our tests on 74 crystals, 83 quadrupole couplings of various elements lay typically 10% from the measured ones, and within 25% four times in five, though small ones can be far off."}, "notes": ["The gradients are for atoms at rest. Vzz is the tensor's principal value of largest size. A coupling is the size of eQVzz/h, for the isotope's tabulated quadrupole moment Q (Stone, IAEA, INDC(NDS)-0833, 2021). A site's number counts its element's sites in the structure's order.", "Spin–orbit coupling is left out, which can move the gradients at and beside Pt and I. In our tests it moved some heavy elements' by next to nothing, and Bi's in Bi₂Se₃ by over half."], "caution": "The crystal's structure or ground state is in some doubt; see the notes after the results.", "values": {"sites": {"Pt": {"Vzz_1e21_V_per_m2": null}, "C": {"Vzz_1e21_V_per_m2": -6.24, "asymmetry": 0.05}, "O": {"Vzz_1e21_V_per_m2": -1.88, "asymmetry": 0.24, "isotope": "17O", "quadrupole_coupling_size_MHz": 1.16, "highest_NQR_line_MHz": 0.345}, "I1": {"Vzz_1e21_V_per_m2": -60.5, "asymmetry": 0.44, "Vzz_axis": "at 90° to its shortest bond (to Pt)", "isotope": "127I", "quadrupole_coupling_size_MHz": 1006, "highest_NQR_line_MHz": 292}, "I2": {"Vzz_1e21_V_per_m2": 90.4, "asymmetry": 0.05, "Vzz_axis": "towards a neighbouring Pt", "isotope": "127I", "quadrupole_coupling_size_MHz": 1504, "highest_NQR_line_MHz": 451}}}, "structure": {"cell": {"a": 10.645, "b": 8.837, "c": 12.904, "beta": 111.9}, "sites": [["Pt", "8f", 0.1782, 0.0886, 0.0782], ["C", "8f", 0.1461, 0.4327, 0.9143], ["O", "8f", 0.0365, 0.4452, 0.9063], ["I", "8f", 0.0708, 0.1235, 0.4253], ["I", "8f", 0.2391, 0.1927, 0.7739]], "relaxed_in": "r²SCAN+rVV10", "starting_structure": "a calculated one from the Materials Project"}, "ground_state": {"method": "r²SCAN+rVV10", "program": "dft", "energy_above_hull_meV_per_atom": 115, "magnetic_order": "none"}, "notes_on_the_results": {"notes": ["In 10²¹ V/m², Vzz comes out as −13.6 (asymmetry 0.32) at Pt. That isn't given as a value, since it's what is left of large parts that cancel, on which our codes have disagreed.", "By Löwdin's projections, I1's p orbital along the axis of Vzz holds 1.96 electrons, and the two across it 1.57 each on average; I2's p orbital along the axis of Vzz holds 1.38 electrons, and the two across it 1.96 each on average. These counts move charge from anions to cations, so they compare only between sites with like neighbours, and to about 0.03 electron. In our tests such counts followed large changes of a gradient, but not always those of about 10%.", "The remaining notes are on the crystal's structure and ground state.", "In our tests on crystals of molecules, so narrow a gap in r²SCAN+rVV10 was typically 25 to 40% narrower than HSE06's."]}, "run_times": {"this_property": ["r²SCAN+rVV10 single point with electric field gradients (20 atoms, 72 k-points): 15 s on 16 vCPUs (Intel Xeon).", "r²SCAN+rVV10 single point (20 atoms, 72 k-points): 18 s on 16 vCPUs (Intel Xeon).", "Together these used 8.8 vCPU-minutes."]}}